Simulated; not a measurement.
{"formula": "K2V(CO3)(PO4)", "space_group": "P2_1/m", "property": "relaxed structure and formation energy", "method": {"name": "r²SCAN+U (U = 1 eV on V)", "program": "dft", "known_error": "On oxides and halides with a U in our tests, it missed measured formation enthalpies by 0.03 eV per atom and volumes by 1% on average. Its competing phases and elements may have used any of our builds. Put on one zero, their energies agreed within 0.13 meV per atom in nine of ten, but about one magnetic run in fifty ended in another state."}, "notes": ["A learned potential took the relaxation's first steps, and DFT finished it. No distortion of lower symmetry was looked for, except any that an order of spins or orbitals brings, so the crystal may be unstable against one.", "The hull is built from a list of measured and predicted phases of these elements, in the same method. Most of those were relaxed by a learned potential and then loosely by DFT, which in a few left the potential's cell as it was.", "The energies of the metals with a U, and of O₂, F₂ and Cl₂, each have a shift that is fitted to measured formation enthalpies.", "A label such as O1 counts that element's sites, in the structure's order.", "The formation energy is relative to bcc K, V's fitted energy, graphite, black P (measured enthalpies usually start from red P or else from white P, which lies higher) and O₂'s fitted energy.", "Our list of phases has no other structure of this formula, so none was compared.", "The relaxed crystal is itself among the listed phases, one from the Materials Project.", "Its gap is called direct or indirect in the zone of the magnetic cell, which is twice as large as the crystal's primitive cell and folds its bands.", "In our tests on oxides, the gap in r²SCAN with a U missed measured ones by 0.5 eV on average, and was about as often too wide as too narrow.", "r²SCAN+U can choose the wrong magnetic order, or give one to a crystal that really has none."], "caution": "Some of these results are doubtful; see the notes after them.", "values": {"formation_energy_eV_per_atom": -2.294, "energy_above_hull_meV_per_atom": 28, "band_gap_eV": 1.67, "gap_is_direct": true, "least_direct_gap_eV": 1.67, "density_g_per_cm3": 2.62, "volume_Å3_per_atom": 15.0, "magnetic_order": "antiferromagnetic", "kind_of_order_is_decided_in_this_method": true, "net_moment_μB_per_formula_unit": 0.0, "dimensions_of_bonding": 3, "is_polar": false, "nearest_neighbours_Å": {"C–O": 1.24, "P–O": 1.53, "V–O": 1.95, "K–O": 2.54}, "neighbours": {"K": "7 O at 2.54 to 3.14 Å and 1 K at 3.05 Å [1 more O at 3.64 Å]", "V": "6 O at 1.95 to 2.13 Å [VO₆ octahedron, angles 64 to 111°]", "C": "3 O (1 at 1.24, 1 at 1.30 and 1 at 1.31 Å)", "P": "4 O (2 at 1.53, 1 at 1.55 and 1 at 1.56 Å)", "O1 and O3": "1 C at 1.30 to 1.31 Å, 1 V at 2.02 to 2.07 Å (C–O–V 92 to 94°) and 2 K at 2.54 to 2.61 Å", "O2": "1 C at 1.24 Å and 2 K at 2.60 Å", "O4 and O5": "1 P at 1.55 to 1.56 Å, 1 V at 1.95 to 1.97 Å (P–O–V 146 to 150°) and 2 K at 2.76 to 3.07 Å", "O6": "1 P at 1.53 Å, 1 V at 2.13 Å (P–O–V 142°) and 2 K at 2.82 and 3.14 Å"}, "shortest_distances_of_other_pairs_Å": {"K–V": 3.41, "K–C": 3.48}, "lowest_mixture_of_other_formulas": [{"formula": "KVO(PO4)", "space_group": "Pna2_1", "share_of_atoms": 0.667, "formation_energy_eV_per_atom": -2.589, "structure_is_from": "the Materials Project"}, {"formula": "K2C2O5", "space_group": "P2_1", "share_of_atoms": 0.188, "formation_energy_eV_per_atom": -1.85, "structure_is_from": "our own calculations"}, {"formula": "K2CO3", "space_group": "P2_1/c", "share_of_atoms": 0.125, "formation_energy_eV_per_atom": -1.988, "structure_is_from": "the Materials Project"}, {"formula": "C", "share_of_atoms": 0.021}], "energy_above_that_mixture_meV_per_atom": 28}, "structure": {"cell": {"a": 5.537, "b": 6.761, "c": 9.622, "beta": 91.18}, "sites": [["K", "4f", 0.2526, 0.0246, 0.2626], ["V", "2e", 0.2193, 0.25, 0.8638], ["C", "2e", 0.2609, 0.25, 0.6078], ["P", "2e", 0.7296, 0.25, 0.0655], ["O", "2e", 0.0537, 0.25, 0.6694], ["O", "2e", 0.2882, 0.25, 0.4807], ["O", "2e", 0.4407, 0.25, 0.6992], ["O", "2e", 0.4601, 0.25, 0.0147], ["O", "2e", 0.8892, 0.25, 0.9351], ["O", "4f", 0.2209, 0.5636, 0.8481]], "relaxed_in": "r²SCAN+U (U = 1 eV on V)", "before_relaxation": {"source": "a calculated one from the Materials Project", "space_group": "P2_1/m", "cell": {"a": 5.63, "b": 6.764, "c": 9.785, "beta": 90.45}, "sites": [["K", "4f", 0.2466, 0.0228, 0.2641], ["V", "2e", 0.224, 0.25, 0.8603], ["C", "2e", 0.2683, 0.25, 0.6057], ["P", "2e", 0.7234, 0.25, 0.0665], ["O", "2e", 0.062, 0.25, 0.669], ["O", "2e", 0.2927, 0.25, 0.4791], ["O", "2e", 0.4481, 0.25, 0.6943], ["O", "2e", 0.4564, 0.25, 0.0209], ["O", "2e", 0.8883, 0.25, 0.939], ["O", "4f", 0.2287, 0.5618, 0.8464]]}}, "notes_on_the_results": {"notes": ["Through its 6 O, V shares an edge with 1 C, and corners with 4 P. Through its 3 O, C shares an edge with 1 V. Through its 4 O, P shares corners with 4 V. That count leaves out K.", "Occupations of the d shells' natural orbitals, out of 1 for each spin, with U = 1 eV on V: V, majority 0.99 × 2, 0.28, 0.18, 0.13 and minority 0.22, 0.17, 0.09, 0.07, 0.06.", "The electrons with a U may settle in several states, and this is the lowest that a search found in this cell."]}, "run_times": {"relaxation_and_ground_state": ["The learned potential PET-OMat, first guess at the structure, which DFT may not use (24 atoms): 16 s on 4 vCPUs (AMD EPYC).", "r²SCAN+U single point, 7 runs (24 atoms): from 7 s (18 k-points, light settings) to 21 s (18 k-points, spin-polarised, light settings) on 4 vCPUs (Intel Xeon), summing to 2.0 min.", "r²SCAN+U single point, 13 runs (spin-polarised): from 11 s (48 atoms, 8 k-points, light settings) to 50 s (48 atoms, 60 k-points) on 16 vCPUs (Intel Xeon), summing to 4.7 min.", "r²SCAN+U search for the lowest filling of the orbitals (24 atoms, 8 k-points, spin-polarised, light settings): 2.5 min on 4 vCPUs (Intel Xeon).", "r²SCAN+U search for the lowest filling of the orbitals (48 atoms, 9 k-points, spin-polarised, light settings): 24 s on 16 vCPUs (Intel Xeon).", "r²SCAN+U relaxation (24 atoms, 24 k-points, spin-polarised, 7 steps): 16 s on 16 vCPUs (Intel Xeon).", "r²SCAN+U single point with band energies, 2 runs (48 atoms, 60 k-points, spin-polarised): 1.9 min (bands at 21 k-points) and 1.9 min (bands at 44 k-points) on 16 vCPUs (Intel Xeon).", "Together these used 2.7 vCPU-hours."]}}